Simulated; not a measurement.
{"formula": "Cs2Rh3O6", "space_group": "C2/m", "property": "relaxed structure and formation energy", "method": {"name": "r²SCAN", "program": "dft", "known_error": "On oxides and halides in our tests, it missed measured formation enthalpies by 0.07 eV per atom and volumes by 1% on average. Its competing phases and elements may have used any of our builds. Put on one zero, their energies agreed within 0.13 meV per atom in nine of ten, but about one magnetic run in fifty ended in another state."}, "notes": ["A learned potential took the relaxation's first steps, and DFT finished it. No distortion of lower symmetry was looked for, except any that an order of spins or orbitals brings, so the crystal may be unstable against one.", "The hull is built from a list of measured and predicted phases of these elements, in the same method. Most of those were relaxed by a learned potential and then loosely by DFT, which in a few left the potential's cell as it was.", "In our tests the cohesive energies of 22 transition metals missed by 0.4 eV per atom on average, and a compound carries its elements' errors in proportion.", "The states at the Fermi level are averaged over about 0.1 eV.", "A label such as Rh1 counts that element's sites, in the structure's order.", "The formation energy is relative to bcc Cs, fcc Rh and O₂ molecules.", "Our list of phases has no other structure of this formula, so none was compared."], "caution": "Some of these results are doubtful; see the notes after them.", "structure": {"cell": {"a": 5.51, "b": 9.543, "c": 6.76, "beta": 105.71}, "sites": [["Cs", "4g", 0, 0.1667, 0], ["Rh", "2c", 0, 0, 0.5], ["Rh", "4h", 0, 0.3337, 0.5], ["O", "4i", 0.2871, 0, 0.3566], ["O", "8j", 0.2146, 0.166, 0.6422]], "relaxed_in": "r²SCAN", "before_relaxation": {"source": "a calculated one from the Alexandria database", "space_group": "C2/m", "cell": {"a": 5.597, "b": 9.693, "c": 6.812, "beta": 105.85}, "sites": [["Cs", "4g", 0, 0.1667, 0], ["Rh", "2c", 0, 0, 0.5], ["Rh", "4h", 0, 0.3338, 0.5], ["O", "4i", 0.2867, 0, 0.3563], ["O", "8j", 0.2145, 0.1661, 0.6421]]}}, "values": {"formation_energy_eV_per_atom": -1.117, "energy_above_hull_meV_per_atom": 78, "cohesive_energy_eV_per_atom": 4.27, "band_gap_eV": 0.0, "states_at_fermi_level_per_eV_per_atom": 0.27, "unenhanced_sommerfeld_coefficient_mJ_per_K2_per_mol_of_atoms": 0.64, "density_g_per_cm3": 6.51, "volume_Å3_per_atom": 15.55, "magnetic_order": "none", "list_of_orders": [{"order": "parallel spins", "energy_meV_per_magnetic_atom": -2.1}, {"order": "no moments", "energy_meV_per_magnetic_atom": 0}], "dimensions_of_bonding": 3, "is_polar": false, "nearest_neighbours_Å": {"Rh–O": 2.05, "Cs–O": 2.96}, "neighbours": {"Cs": "6 O (2 at 2.96 and 4 at 2.97 Å)", "Rh1": "6 O (4 at 2.05 and 2 at 2.07 Å) [RhO₆ octahedron, angles 79 to 101°]", "Rh2": "6 O (4 at 2.05 and 2 at 2.07 Å) [RhO₆ octahedron, angles 78 to 101°]", "O1": "3 Rh (2 at 2.05 and 1 at 2.07 Å) and 2 Cs at 2.96 Å", "O2": "3 Rh (2 at 2.05 and 1 at 2.07 Å) and 2 Cs at 2.97 Å"}, "shortest_distances_of_other_pairs_Å": {"Rh–Rh": 3.17, "Cs–Cs": 3.18, "Cs–Rh": 3.74}, "lowest_mixture_of_other_formulas": [{"formula": "Cs3Rh5O10", "space_group": "P-1", "share_of_atoms": 0.893, "formation_energy_eV_per_atom": -1.193, "structure_is_from": "our own calculations"}, {"formula": "Cs4Rh3O6", "space_group": "C2/m", "share_of_atoms": 0.107, "formation_energy_eV_per_atom": -1.211, "structure_is_from": "our own calculations"}], "energy_above_that_mixture_meV_per_atom": 78}, "notes_on_the_results": {"notes": ["Through its 6 O, each Rh shares edges with 6 Rh. That count leaves out Cs.", "The relaxed crystal is itself among the listed phases, one from Alexandria.", "This is the lowest state found from seven collinear starts. The list's distances and energies, per Rh, are from rougher runs with fewer k-points, on the structure relaxed from parallel spins. The differences below zero are too small for those runs to tell, and the lowest had no final run."]}, "run_times": {"relaxation_and_ground_state": ["The learned potential PET-MAD, first guess at the structure, which DFT may not use (11 atoms): 10 s on 4 vCPUs (AMD EPYC).", "r²SCAN single point, 13 runs: from 8 s (11 atoms, 108 k-points, light settings) to 82 s (22 atoms, 72 k-points, spin-polarised, light settings) on 4 vCPUs, summing to 6.5 min.", "r²SCAN single point (11 atoms, 504 k-points): 27 s on 16 vCPUs (Intel Xeon).", "r²SCAN relaxation (11 atoms, 245 k-points, 4 steps): 30 s on 4 vCPUs (Intel Xeon 6975P-C).", "r²SCAN single point with band energies (11 atoms, 240 k-points, bands at 376 k-points): 41 s on 4 vCPUs (Intel Xeon 6975P-C).", "Together these used 38 vCPU-minutes."]}}